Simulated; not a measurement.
{"material": "amorphous C₅₅B₄₀H₅ at 2.944 g/cm³", "nominal_atomic_percent": {"B": 40.0, "C": 55.0, "H": 5.0}, "how_its_cells_were_made": "Learned potentials (NEPs) cooled 6 melts of about 103 atoms (starting temperature 4000 K) at 8.8 to 560 K/ps, at the stated density. Of several coolings of each, the amorphous one of lowest energy was annealed by the learned potential PET-MAD. The amorphous ones were 6 from NEP89. VASP, in r²SCAN+rVV10 without spin, then relaxed each glass's atoms at 0 K. Springs hindered gas molecules from forming while it was hot. The density is an input. So fast a quench leaves far more dangling bonds than a real film has, and the composition may really crystallise or unmix.", "cell": "Number 3 of 6. One cell's values scatter about the glass's.", "atoms_in_the_cell": {"B": 41, "C": 56, "H": 5}, "structure": {"method": "A learned potential's quench, last relaxed in r²SCAN+rVV10 by our DFT code.", "cubic_cell_side_angstrom": 8.583, "positions_angstrom": {"B": [[0.15, 8.3, 0.49], [5.54, 7.28, 6.31], [7.19, 4.49, 0.1], [3.58, 4.26, 7.78], [6.1, 6.89, 1.32], [5.88, 4.19, 2.01], [5.78, 1.27, 6.67], [5.9, 7.95, 3.41], [3.4, 1.93, 8.23], [4.01, 2.31, 1.85], [8.22, 7.95, 2.17], [0.89, 0.48, 2.22], [4.97, 5.63, 1.74], [2.05, 1.18, 0.59], [5.92, 3.15, 3.4], [1.0, 2.92, 7.21], [4.7, 0.75, 8.16], [3.28, 8.31, 5.31], [7.57, 6.94, 0.05], [3.77, 1.62, 6.61], [5.66, 1.71, 4.45], [3.74, 0.95, 0.92], [2.1, 7.88, 3.17], [3.16, 5.33, 4.88], [1.66, 6.58, 1.29], [5.76, 3.39, 6.69], [1.48, 6.81, 4.69], [3.88, 7.77, 0.27], [6.49, 1.03, 8.2], [0.5, 8.11, 3.84], [3.81, 3.3, 4.9], [3.46, 5.95, 6.87], [7.06, 2.65, 0.38], [7.66, 1.21, 4.26], [8.07, 5.4, 1.82], [7.61, 3.34, 2.85], [3.76, 6.18, 2.79], [3.76, 1.28, 3.47], [1.83, 1.58, 4.84], [1.08, 2.16, 1.84], [1.87, 2.72, 0.02]], "C": [[1.46, 0.18, 6.83], [1.15, 4.34, 0.05], [7.47, 8.4, 8.14], [6.47, 5.65, 2.27], [0.91, 3.64, 4.99], [8.48, 4.08, 0.76], [4.77, 5.56, 7.84], [5.95, 5.9, 6.96], [5.47, 5.25, 4.59], [1.51, 8.55, 8.35], [8.28, 5.6, 6.74], [5.11, 1.89, 2.88], [6.14, 4.79, 5.9], [0.16, 0.78, 6.26], [0.12, 6.71, 1.24], [8.53, 6.8, 4.63], [2.35, 7.29, 0.03], [2.76, 2.4, 3.95], [7.27, 2.68, 4.23], [5.92, 3.66, 0.57], [4.9, 2.28, 5.75], [8.49, 7.01, 6.14], [8.11, 3.28, 5.36], [7.19, 5.72, 7.77], [2.03, 3.17, 2.81], [5.02, 3.89, 8.01], [3.07, 4.31, 6.12], [0.45, 0.87, 4.76], [6.4, 0.33, 4.5], [4.07, 7.12, 5.94], [3.15, 3.7, 1.88], [2.59, 4.09, 0.47], [6.54, 5.87, 3.75], [4.17, 4.6, 2.55], [7.87, 5.51, 4.27], [8.22, 2.78, 1.49], [8.29, 2.3, 6.62], [2.01, 5.47, 3.91], [2.29, 6.34, 2.66], [4.82, 4.11, 3.9], [3.51, 8.41, 3.76], [4.5, 7.32, 3.49], [8.45, 4.66, 3.16], [6.97, 2.32, 7.33], [7.74, 8.29, 6.62], [6.66, 8.1, 2.04], [1.2, 4.23, 3.64], [6.4, 8.51, 5.98], [4.37, 6.28, 4.68], [1.64, 3.95, 6.21], [4.83, 6.49, 0.47], [1.4, 7.31, 6.31], [2.56, 0.88, 6.06], [2.03, 6.38, 7.33], [7.64, 4.75, 5.61], [1.05, 5.14, 7.31]], "H": [[5.71, 1.18, 2.36], [6.49, 0.42, 1.48], [2.04, 8.48, 2.01], [6.58, 6.94, 4.07], [4.32, 8.22, 7.63]]}}, "density": {"method": "It's an input.", "g_per_cm3": 2.94}, "pressure": {"method": "The static pressure at that density, in r²SCAN+rVV10 by our DFT code.", "known_error": "It was within 1.5 GPa of VASP's in 19 films. It depends on the quench, and isn't a prediction of a deposited film's stress.", "caution": "Some of these results are doubtful; see the notes after them.", "gpa": 18.8, "notes_on_the_results": {"caution": ["At this density the quenched network is strongly compressed, so the values below aren't those of a film that is free of stress."]}}, "thermal_conductivity": {"method": "Calculated by the harmonic theory of Allen and Feldman, in r²SCAN+rVV10 without spin, by our plane-wave PAW DFT code. That relaxed the cell's atoms again at its volume, to 0.003 eV/Å, and found its force constants by perturbation theory, at 500 eV and the k-point (¼, ¼, ¼). They were interpolated to 4×4×4 wavevectors. The long-ranged forces of the Born charges are left out in this cell, where the filled and empty levels at that k-point, which may be a defect's, lie within 0.5 eV, and the levels there are smeared by 0.05 eV. A mode's diffusivity sums its couplings to the others by the heat flux, and we gave that sum's delta function a Gaussian's standard deviation of 2.7 meV, which is four spacings of the lower half of the modes. The modes have Bose–Einstein statistics, and the structure is frozen at every temperature. Anharmonicity, the long free paths of sound waves, any electrons' heat and a film's interfaces are left out.", "known_error": "It failed its check, and can read far too low. For 17 films of silicon nitride, silicon and carbon at room temperature, it gave a median 0.7 of the measured value, and 0.4 to 1.0 for eight in ten. It told them apart no better than one constant does. Hydrogenated silicon came out at a third of the measured value, and a bulk diamond-like carbon at under a tenth. Three carbon films read 0.8 to 1.5 at room temperature, and 0.4 to 0.9 at 100 K.", "cautions": ["Some of these results are doubtful; see the notes after them."], "at_300_k_w_per_m_k": 2.04, "along_x_y_and_z_at_300_k_w_per_m_k": [2.32, 1.89, 1.91], "by_temperature_w_per_m_k": {"100 K": 0.456, "150 K": 0.891, "200 K": 1.33, "250 K": 1.72, "300 K": 2.04, "400 K": 2.51, "500 K": 2.81, "600 K": 3.01}, "notes_on_the_results": {"cautions": ["In this cell, halving or doubling the Gaussian changes the value at 300 K by 12%.", "In this cell, halving or doubling the Gaussian changes the value at 100 K by 40%."]}}, "run_times": ["r²SCAN+rVV10 relaxation, perturbation theory and Allen–Feldman sums in our DFT code (102 atoms): 311 s on 16 vCPUs (AMD EPYC)."]}